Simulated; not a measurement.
{"title": "Diffusion of Ge through NbSi₂, by Si vacancies", "series": ["Ge in silicides, on a non-metal's site", "Guests in NbSi₂, on the Si site"], "method": "Plane-wave PAW DFT in our DFT code, in a neutral periodic cell of the ideal crystal, of fixed size, at 0 K, with no zero-point energy or spin–orbit coupling. The learned potential PET-OMat-S 1.0 proposed starting structures, and gives none of the values. r²SCAN relaxed them with quicker settings: a 2×2×2 k-mesh, a smearing of 0.2 eV, coarser grids, larger cores for a host's late metals, and plane waves that fade out around 390 eV. r²SCAN's energies are single points at those structures, on a 5×5×5 mesh (interpolated from a coarser one) with that cutoff at 390 eV and a search for lower electronic and magnetic states, and are extrapolated from a smearing of 0.1 eV to none. PBEsol, RPBE and optB86b-vdW gave single points on the coarse mesh, with spin only where r²SCAN has moments and with those structures stretched to each one's own lattice, and take r²SCAN's correction for the mesh.", "search": "The potential found 27 forms and tried 89 paths between them. r²SCAN then made 17 relaxations, screened the saddles that could matter by single points, and made 19 climbing-image elastic bands, from bent starts. No saddle's vibrations were calculated. The search allows one vacancy, within 5.5 Å of the guest, and at most one host atom on a wrong site, so it leaves out clusters of vacancies. This is diffusion through the perfect lattice, while in a real film grain boundaries are often much faster.", "definitions": "The migration barrier is the highest saddle of the lowest path found on which the guest can travel without end, over the defect's lowest form. The pair has to travel as a whole, so the vacancy must also get round the guest, or leave it and come back. A binding energy is positive where the two attract. The activation energies are the highest saddle over the lone guest on its site, with and without the cost of making the vacancy, and hold at low temperature while few guests are paired. But where a vacancy costs less than the binding energy, most guests on these sites are paired in equilibrium, so the one with equilibrium vacancies counts from the pair, and equals the migration barrier. Clusters aren't allowed for. A guest that prefers another sort of site has to pay that difference too. A removed host atom goes to a reservoir at either of two limits. Each is where the host meets that pure element (body-centred cubic Nb; diamond-cubic Si) or, if that comes first, where the other element's vacancies cost nothing. Each method has its own limits, which are named as in r²SCAN. These are outer bounds, which ignore antisites, the host's other compounds and any that the guest would form. A relaxation volume is by how much the defect would swell the crystal at a fixed shape (which the bulk modulus also assumes), and directions are on the conventional cell's three axes.", "known_errors": "Against measurements, the main method's activation energies with equilibrium vacancies, taken at a pure element's chemical potential or midway between the two and not at these records' narrower limits, were 51% off on average (2.25 eV, and at worst 101% too high, for Mo in MoSi₂) for 10 cases in TiC, ZrC, NbC, NiAl, MoSi₂, TiSi₂, CoSi₂ and TiN, and 9 were too high. That misses our mark for the values. The other functionals erred alike. The cell's size and the search's limits explain a part. The rest, which wasn't tested, is probably that real samples are off stoichiometry, and diffuse by clusters of defects or along boundaries. So diffusion in a real film may be many decades faster. The barrier wasn't checked apart from the other terms. In tests, a final mesh 1.6 times as dense moved 9 barriers by 0.01 eV on average (0.4% of their size, and 0.03 eV at most), and 21 vacancies' formation energies by 0.03 eV on average (1.4% of their size, and 0.13 eV at most). Cells of twice the size moved 14 barriers by 0.09 eV on average (3.0% of their size, and 0.39 eV at most), and 12 vacancies' formation energies by 0.07 eV on average (2.3% of their size, and 0.29 eV at most). VASP in our DFT code's place moved 7 barriers by 0.01 eV on average (0.3% of their size, and 0.02 eV at most), and 4 vacancies' formation energies by 0.01 eV on average (0.3% of their size, and 0.02 eV at most). The search can miss a lower path or form. Of 53 routes that a test searched again, twice as hard and with other potentials, 4 ended with a saddle or a resting form over 0.1 eV lower, and 2 with one that much higher, by up to 23% of the barrier. Binding energies are less sure in proportion. The denser mesh moved 7 of them by 0.03 eV on average (9% of their size, and 0.06 eV at most), and the larger cells moved 10 by 0.04 eV (10%, and 0.14 eV at most).", "host": {"name": "NbSi₂", "structure": "CrSi₂ type", "space_group": "P6_222 (180)", "r²SCAN lattice constants, Å": [4.795, 4.795, 6.582], "r²SCAN bulk modulus, GPa": 185, "supercell": "162 sites, at least 13.16 Å from their images", "formation energy, eV per atom": {"r²SCAN": -0.54, "PBEsol": -0.66, "RPBE": -0.53, "optB86b-vdW": -0.53}, "r²SCAN mean Bader charges, e": {"Nb": 0.9, "Si": -0.45}, "r²SCAN chemical potentials, in eV from the pure elements'": {"Nb-rich": {"Nb": 0.0, "Si": -0.8}, "Si-rich": {"Nb": -1.61, "Si": 0.0}}}, "values": {"migration barrier, eV": {"r²SCAN": 0.82, "PBEsol": 0.84, "RPBE": 0.81, "optB86b-vdW": 0.81}, "vacancy's formation energy, eV": {"against pure Si": {"r²SCAN": 2.43, "PBEsol": 2.77, "RPBE": 2.29, "optB86b-vdW": 2.43}, "Nb-rich": {"r²SCAN": 1.63, "PBEsol": 1.78, "RPBE": 1.5, "optB86b-vdW": 1.63}, "Si-rich": {"r²SCAN": 2.43, "PBEsol": 2.77, "RPBE": 2.29, "optB86b-vdW": 2.43}}, "activation energy with equilibrium vacancies, eV": {"Nb-rich": {"r²SCAN": 2.28, "PBEsol": 2.45, "RPBE": 2.14, "optB86b-vdW": 2.28}, "Si-rich": {"r²SCAN": 3.08, "PBEsol": 3.44, "RPBE": 2.93, "optB86b-vdW": 3.08}}, "binding energy of the lowest pair, eV": {"r²SCAN": 0.17, "PBEsol": 0.17, "RPBE": 0.17, "optB86b-vdW": 0.16}, "activation energy at a fixed concentration of vacancies, eV": {"r²SCAN": 0.65, "PBEsol": 0.67, "RPBE": 0.64, "optB86b-vdW": 0.65}, "r²SCAN binding energy of a pair 5.47 Å apart, partly with the quicker settings, eV": 0.0, "the path's highest hop that moves the guest": {"in which": "the guest moves 2.48 Å", "its top over the lowest pair, eV": {"r²SCAN": 0.45, "PBEsol": 0.52, "RPBE": 0.46, "optB86b-vdW": 0.43}}, "directions": "That barrier is for travel within the (0 0 1) plane or any equivalent. A vacancy that goes further than 5.5 Å from the guest wasn't tried, and might open more directions at that barrier.", "migration barrier in all three dimensions (an upper bound), eV": {"r²SCAN": 0.93, "PBEsol": 0.89, "RPBE": 0.84, "optB86b-vdW": 0.82}, "agreement": "r²SCAN, PBEsol, RPBE and optB86b-vdW put the migration barrier from 0.81 to 0.84 eV, a spread of 4% of r²SCAN's value."}, "rates": {"about": "Each is log₁₀ of a rate in s⁻¹, as ν exp(−E/kT) with that functional's energy. ν is 4.2 THz, the frequency in a sine-shaped well of the limiting hop's r²SCAN height, length and mass. That leaves out the entropy and the number of equivalent hops, which can add two or more decades, and an error of 0.1 eV is 0.75 decades at 400 °C.", "one pair's passages over the highest saddle": {"100 °C": {"r²SCAN": 1.5, "PBEsol": 1.3, "RPBE": 1.6, "optB86b-vdW": 1.6}, "400 °C": {"r²SCAN": 6.5, "PBEsol": 6.3, "RPBE": 6.5, "optB86b-vdW": 6.5}, "800 °C": {"r²SCAN": 8.8, "PBEsol": 8.7, "RPBE": 8.8, "optB86b-vdW": 8.8}}}, "the lowest form, in r²SCAN": {"form": "The guest is on a site of Si, 0.12 Å from its centre. Empty site: Si (2.4 Å from the guest).", "guest's nearest atoms' distances, Å": {"Nb": [2.61, 2.69, 2.71, 2.82, 2.87], "Si": [2.63, 2.66, 2.76, 2.91, 3.09, 3.16, 3.21]}, "guest's Bader charge, e": -0.5, "guest's Bader volume, Å³": 17.3, "guest's moment, μB": 0.0, "relaxation volume, Å³": 1.0, "atoms around the guest (x y z from it, Å)": "Nb 1.35 -0.73 2.11; Si -2.25 -1.36 -0.06; Si 0.05 -1.36 -2.28; Nb 0.10 1.37 -2.32; Nb -2.33 1.37 -0.15; Si 0.12 2.76 -0.09; Nb 0.10 -2.82 -0.11; Nb 2.51 1.37 -0.11; Si 2.56 -1.37 -0.11; Si -1.10 -1.99 2.09; Si 1.20 2.06 2.08; Si -2.23 -0.06 -2.30; Si 2.55 -0.05 -2.29"}, "the highest saddle, in r²SCAN": {"on a hop in which": "an atom of Si moves 2.51 Å", "that atom's nearest atoms' distances, Å": {"Nb": [2.47, 2.47], "Si": [2.54, 2.54, 2.54, 2.54]}, "guest's nearest atoms' distances, Å": {"Si": [2.6, 2.62, 2.72, 2.83, 2.89, 3.19, 3.2, 3.31, 3.31], "Nb": [2.62, 2.63, 2.71, 2.76, 2.81]}, "guest's Bader charge, e": -0.51, "guest's Bader volume, Å³": 15.8, "guest's moment, μB": 0.0, "relaxation volume, Å³": 2.1, "atoms around the guest (x y z from it, Å)": "Si -0.03 -1.35 -2.22; Si -1.19 0.66 2.24; Nb 0.02 1.42 -2.21; Nb 1.24 -0.68 2.22; Nb -2.35 1.34 0.00; Si -2.35 -1.36 0.00; Nb 0.02 -2.76 0.00; Nb 2.43 1.42 0.00; Si 2.50 -1.33 0.01; Si 0.01 2.89 -0.01; Si -1.18 -1.99 2.20; Si -2.32 -0.02 -2.21; Si 2.48 -0.01 -2.19; Si 1.21 2.18 2.18"}, "path": {"about": "Energies here are r²SCAN's with the quicker settings, over form A, which is the lowest with the final ones. These hops can be repeated without end, and each round advances the guest by 2.4 Å along [0 1 0] on average.", "forms": {"A": {"energy, eV": 0.0, "form": "The guest is on a site of Si, 0.12 Å from its centre. Empty site: Si (2.4 Å from the guest)."}, "B": {"energy, eV": 0.05, "form": "The guest is on a site of Si, 0.18 Å from its centre. Empty site: Si (2.7 Å from the guest)."}, "C": {"energy, eV": 0.16, "form": "The guest is on a site of Si, 0.03 Å from its centre. Empty site: Si (4.8 Å from the guest)."}, "D": {"energy, eV": 0.17, "form": "The guest is on a site of Si, 0.01 Å from its centre. Empty site: Si (5.5 Å from the guest)."}, "E": {"energy, eV": 0.15, "form": "The guest is on a site of Si, 0.01 Å from its centre. Empty site: Si (4.8 Å from the guest)."}, "F": {"energy, eV": 0.06, "form": "The guest is on a site of Si, 0.07 Å from its centre. Empty site: Si (2.6 Å from the guest)."}}, "hops": [{"from": "B", "to": "C", "in which": "an atom of Si moves 2.57 Å", "top, eV": 0.58}, {"from": "C", "to": "D", "in which": "an atom of Si moves 2.51 Å", "top, eV": 0.81}, {"from": "D", "to": "E", "in which": "an atom of Si moves 2.59 Å", "top, eV": 0.67}, {"from": "E", "to": "F", "in which": "an atom of Si moves 2.55 Å", "top, eV": 0.56}, {"from": "F", "to": "E", "in which": "an atom of Si moves 2.55 Å", "top, eV": 0.56}, {"from": "E", "to": "D", "in which": "an atom of Si moves 2.59 Å", "top, eV": 0.67}, {"from": "D", "to": "C", "in which": "an atom of Si moves 2.51 Å", "top, eV": 0.81}, {"from": "C", "to": "B", "in which": "an atom of Si moves 2.57 Å", "top, eV": 0.58}, {"from": "B", "to": "B", "in which": "the guest moves 2.48 Å", "top, eV": 0.47}]}, "run_times": ["r²SCAN relaxation of the perfect supercell, in our DFT code (162 atoms): 75 s on 16 vCPUs (AMD EPYC).", "r²SCAN single points at the full cutoff, on the fine mesh with a search for lower electronic states, and on the coarse mesh, in our DFT code, 13 runs (161 to 162 atoms): 32 to 51 s each on one H100.", "single points in PBEsol, RPBE, optB86b-vdW, in our DFT code, 4 runs (161 to 162 atoms): 11 to 70 s each on one H100.", "relaxations of a reference crystal or molecule in each functional, in our DFT code, 8 runs (1 to 9 atoms): 5 to 38 s each on 8 vCPUs (AMD EPYC).", "a search for forms and paths with the learned potential PET-OMat-S 1.0, which only proposes structures (161 atoms): 651 s on 8 vCPUs (AMD EPYC).", "a stretch of the search for the lowest path, which is many r²SCAN relaxations and elastic bands, in our DFT code (161 atoms): 338 s on one H100.", "a search for single sites' forms with the learned potential PET-OMat-S 1.0, which only proposes structures, 2 runs (161 to 162 atoms): 86 to 357 s each on 4 vCPUs (AMD EPYC).", "r²SCAN relaxations of one site, in our DFT code, 2 runs (161 to 162 atoms): 144 to 742 s each on 8 vCPUs (AMD EPYC, Intel Xeon 6975P-C)."]}